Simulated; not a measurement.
{"formula": "CaBiGa2O6", "space_group": "R3", "property": "a calculation that gave no result", "of": {"calculation": "a fit to the energies of spin orders", "settings": {"transition": "Néel"}}, "method": {"name": "a fit to the energies of spin orders, for the crystal as relaxed in r²SCAN", "program": "The DFT code for the ground state"}, "notes": ["The remaining notes are on the crystal's structure and ground state.", "r²SCAN can choose the wrong magnetic order, or give one to a crystal that really has none."], "caution": "The crystal's structure or ground state is in some doubt; see the notes after the results.", "structure": {"cell": {"a": 5.423, "c": 13.622}, "sites": [["Ca", "3a", 0, 0, 0], ["Bi", "3a", 0, 0, 0.4869], ["Ga", "3a", 0, 0, 0.2669], ["Ga", "3a", 0, 0, 0.7661], ["O", "9b", 0.0076, 0.4095, 0.5276], ["O", "9b", 0.019, 0.5914, 0.0328]], "relaxed_in": "r²SCAN", "starting_structure": "a calculated one from the Alexandria database"}, "ground_state": {"method": "r²SCAN", "program": "dft", "energy_above_hull_meV_per_atom": 77, "magnetic_order": "antiferromagnetic"}, "notes_on_the_results": {"notes": ["The calculation in r²SCAN gave no ordering temperature. The couplings were to be fitted to the energies of collinear orders. 13 runs were made, in cells of up to 20 atoms, of which 8 are left out, for moments that changed their sizes or directions. The k-meshes have 81 to 162 points. That leaves too few to fix the couplings, so there are no values. Spins that turn over or change size with their order don't follow a Heisenberg model.", "The remaining notes are on the crystal's structure and ground state.", "In r²SCAN, a gap as narrow as this crystal's is often half the real one, or less.", "By the formula's charges, its Bi has a partly filled s shell, so in the real crystal those ions may split into two valences, and have no moments. In our tests the lowest forms of BaBiO₃, SrBiO₃ and BiO₂ had two Bi sites and no moments."]}, "run_times": {"this_calculation": ["r²SCAN single point, 11 runs (spin-polarised): from 8 s (20 atoms, 81 k-points) to 37 s (20 atoms, 90 k-points) on 16 vCPUs (Intel Xeon), summing to 3.7 min.", "r²SCAN single point, 2 runs (10 atoms, 162 k-points, spin-polarised): 18 to 30 s each on 4 vCPUs (Intel Xeon).", "Together these used 62 vCPU-minutes."]}}